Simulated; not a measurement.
{"formula": "Ti3Ga2Al", "space_group": "Cmmm", "property": "surface energy and work function", "of": {"face": "(0 0 1)", "terminations": ["Ga2Al, with 3 Ti at 2.00 Å beneath it as cut", "3 Ti, with Ga2Al at 2.00 Å beneath it as cut"]}, "method": {"name": "r²SCAN on a slab", "program": "dft", "known_error": "In our r²SCAN tests, work functions were 0.2 eV too low on average and up to 0.7 (37 faces of 16 crystals), and five elements' mean surface energies within 21% of measurement; compounds' are untested."}, "notes": ["The surface stress is rough: in our test on one face of a metal, it went from 0.8 to 1.9 N/m with the mesh and the thickness.", "The cut breaks 34.1 Ti–Ga (2.79 to 2.82 Å) and 17.0 Ti–Al (2.81 to 2.82 Å) bonds per nm², for the two new faces together.", "The slab's two sides differ, so its energy and stress are their means, and any pair of numbers is in the order of the terminations.", "The slab is bare and stoichiometric. A learned potential (PET-OMat) chose its cut and starting positions, from which r²SCAN relaxed it, with its middle held. A reconstruction may have been missed, and no other thickness was tried."], "structure": {"cell": {"a": 3.952, "b": 11.873, "c": 3.996}, "sites": [["Ti", "2a", 0, 0, 0], ["Ti", "4i", 0, 0.3324, 0], ["Ga", "4j", 0, 0.1644, 0.5], ["Al", "2c", 0.5, 0, 0.5]], "relaxed_in": "r²SCAN", "starting_structure": "a guess, made by putting other elements into another crystal's structure, and relaxing or resizing it with learned potentials", "slab": {"atoms": 24, "thickness_A": 16.0, "surface_cell": {"a": 3.95, "b": 6.26, "gamma": 108.4}}}, "values": {"mean_surface_energy_J_per_m2": 2.37, "work_function_eV": [4.15, 4.6], "mean_tensile_surface_stress_averaged_over_directions_N_per_m": 1.0, "outer_atoms_move_out_from_slab_middle_A": [{"Ga": -0.14, "Al": -0.05}, {"Ti": -0.07}]}, "ground_state": {"method": "r²SCAN", "program": "dft", "energy_above_hull_meV_per_atom": 6, "magnetic_order": "none"}, "run_times": {"this_property": ["The learned potential PET-OMat, first guess at the structure, which DFT may not use (6 atoms): 7 s on 4 vCPUs (Intel Xeon).", "The learned potential PET-OMat, screening and relaxations of candidate slabs, 3 runs (at most 112 atoms): from 35 s (1 face) to 3.4 min (13 faces) on 16 vCPUs, summing to 4.6 min.", "r²SCAN relaxation in a fixed cell, 4 runs (cell with vacuum): from 22 s (18 atoms, 100 k-points, 4 steps) to 80 s (24 atoms, 60 k-points, 4 steps) on 16 vCPUs (Intel Xeon), summing to 3.9 min.", "r²SCAN single point, 8 runs: from 9 s (6 atoms, 2,268 k-points) to 96 s (24 atoms, 196 k-points, cell with vacuum) on 16 vCPUs (Intel Xeon), summing to 5.1 min.", "Together these used 3.6 vCPU-hours.", "These runs were for 4 cuts of its faces together."]}}